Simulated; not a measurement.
{"formula": "NiIr2Zn3", "space_group": "Cmmm", "property": "relaxed structure and formation energy", "method": {"name": "r²SCAN", "program": "our DFT code", "known_error": "On alloys and other crystals with few anions or none in our tests, it missed measured formation enthalpies by 0.05 eV per atom and volumes by 1.5% on average. Its competing phases and elements may have used any of our builds. Put on one zero, their energies agreed within 0.13 meV per atom in nine of ten, but about one magnetic run in fifty ended in another state."}, "notes": ["A learned potential took the relaxation's first steps, and DFT finished it. No distortion of lower symmetry was looked for, except any that an order of spins or orbitals brings, so the crystal may be unstable against one.", "The values with spin–orbit coupling rest on a further run, with no atom moved. All the others leave it out. In our tests on six compounds, our DFT code and VASP differed by 0.01 eV per atom on average in the coupling's effect on the formation energy.", "The hull is built from a list of measured and predicted phases of these elements, in the same method. Most of those were relaxed by a learned potential and then loosely by DFT, which in a few left the potential's cell as it was.", "In our tests the cohesive energies of 22 transition metals missed by 0.4 eV per atom on average, and a compound carries its elements' errors in proportion.", "The states at the Fermi level are averaged over about 0.1 eV.", "A label such as Zn1 counts that element's sites, in the structure's order.", "The formation energy is relative to ferromagnetic fcc Ni, fcc Ir and hcp Zn.", "Our list of phases has no other structure of this formula, so none was compared."], "structure": {"cell": {"a": 4.136, "b": 12.379, "c": 3.04}, "sites": [["Ni", "2a", 0, 0, 0], ["Ir", "4i", 0, 0.3358, 0], ["Zn", "2c", 0.5, 0, 0.5], ["Zn", "4j", 0, 0.1619, 0.5]], "relaxed_in": "r²SCAN", "before_relaxation": {"source": "a calculated one from the Alexandria database", "space_group": "Cmmm", "cell": {"a": 4.181, "b": 12.521, "c": 3.088}, "sites": [["Ni", "2a", 0, 0, 0], ["Ir", "4i", 0, 0.3357, 0], ["Zn", "2c", 0.5, 0, 0.5], ["Zn", "4j", 0, 0.1621, 0.5]]}}, "values": {"formation_energy_eV_per_atom": -0.224, "energy_above_hull_meV_per_atom": 26, "cohesive_energy_eV_per_atom": 4.11, "band_gap_eV": 0.0, "states_at_fermi_level_per_eV_per_atom": 0.4, "unenhanced_sommerfeld_coefficient_mJ_per_K2_per_mol_of_atoms": 0.93, "density_g_per_cm3": 13.64, "volume_Å3_per_atom": 12.97, "magnetic_order": "none", "formation_energy_with_spin_orbit_eV_per_atom": -0.21, "band_gap_with_spin_orbit_eV": 0.0, "states_at_fermi_level_with_spin_orbit_per_eV_per_atom": 0.49, "dimensions_of_bonding": 3, "is_polar": false, "nearest_neighbours_Å": {"Ni–Zn": 2.51, "Ir–Zn": 2.54}, "neighbours": {"Ni": "8 Zn (4 at 2.51 and 4 at 2.57 Å) and 4 Ir at 2.90 Å", "Ir": "8 Zn (2 at 2.54, 4 at 2.57 and 2 at 2.64 Å), 2 Ni at 2.90 Å and 4 Ir (2 at 2.97 and 2 at 3.04 Å)", "Zn1": "4 Ir at 2.54 Å, 4 Ni at 2.57 Å and 4 Zn at 2.88 Å", "Zn2": "2 Ni at 2.51 Å, 6 Ir (4 at 2.57 and 2 at 2.64 Å) and 6 Zn (2 at 2.88, 2 at 3.01 and 2 at 3.04 Å)"}, "shortest_distances_of_other_pairs_Å": {"Ni–Ni": 3.04}, "lowest_mixture_of_other_formulas": [{"formula": "NiIrZn2", "space_group": "P4/mmm", "share_of_atoms": 0.667, "formation_energy_eV_per_atom": -0.256, "structure_is_from": "Alexandria"}, {"formula": "IrZn", "space_group": "C2/m", "share_of_atoms": 0.333, "formation_energy_eV_per_atom": -0.24, "structure_is_from": "OQMD"}], "energy_above_that_mixture_meV_per_atom": 26}, "notes_on_the_results": {"notes": ["No lower state came from starting with parallel or opposed spins. The first, coarse run had moments, which died in the relaxation."]}, "run_times": {"relaxation_and_ground_state": ["The learned potential PET-OMat, first guess at the structure, which DFT may not use (6 atoms): 9 s on 4 vCPUs (AMD EPYC).", "Our DFT code, r²SCAN single point, 8 runs: from 6 s (6 atoms, 384 k-points, light settings) to 29 s (12 atoms, 192 k-points, spin-polarised, light settings) on 4 vCPUs (AMD EPYC), summing to 1.9 min.", "Our DFT code, r²SCAN single point, 2 runs (12 atoms, 192 k-points, spin-polarised, light settings): 10 to 12 s each on 16 vCPUs (AMD EPYC).", "Our DFT code, r²SCAN relaxation, 2 runs (6 atoms, 432 k-points, spin-polarised): 13 s (6 steps) and 15 s (5 steps) on 16 vCPUs (AMD EPYC).", "Our DFT code, r²SCAN single point with band energies (6 atoms, 560 k-points, bands at 432 k-points): 8 s on 16 vCPUs (AMD EPYC).", "Our DFT code, r²SCAN single point with density of states (6 atoms, 256 k-points, 2,048-point k-mesh for the density of states): 14 s on 4 vCPUs (AMD EPYC).", "Our DFT code, r²SCAN+SOC single point with density of states (6 atoms, 256 k-points, 2,048-point k-mesh for the density of states): 13 s on 16 vCPUs (AMD EPYC).", "Together these used 28 vCPU-minutes."]}}